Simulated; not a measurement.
{"formula": "BaAgCrSe3", "space_group": "P2_1/m", "property": "lattice thermal conductivity", "of": {"temperature_K": 600}, "method": {"name": "the phonons' Boltzmann equation with three-phonon, four-phonon and isotope scattering but none by spins, and wave-like tunnelling between branches, on forces from r²SCAN", "program": "The DFT code, phono3py 4.13 and FourPhonon 1.3, with our own scripts for the force constants", "known_error": "In our tests near 300 K, some in PBEsol, crystals that were too anharmonic for this method or had imaginary modes came out at 0.3 to 4 times the measured value."}, "notes": ["The crystal is taken as perfectly ordered, and any mixing of its elements on one kind of site, as in a solid solution, would usually lower the conductivity, and greatly if their masses differ widely.", "The forces are those of the antiferromagnetic state that was calculated, at 0 K. Heat that the spins carry is left out, and so is their scattering of phonons. That scattering would lower the lattice's part, above all where the spins are disordered. In our test at 300 K, MnF₂, MnO and MnTe, and NiO and Fe₂O₃ with a U, came out at 0.7 to 1.4 times their measured conductivities, but Cr₂O₃ at 3.4 times.", "An element's sites are numbered in the order in which the structure lists them.", "Wavevectors q are in the reciprocal axes of the conventional cell.", "The remaining notes are on the crystal's structure and ground state.", "r²SCAN can choose the wrong magnetic order, or give one to a crystal that really has none."], "caution": "Some of these results are doubtful; see the notes after them.", "structure": {"cell": {"a": 7.901, "b": 4.066, "c": 9.537, "beta": 108.36}, "sites": [["Ag", "2e", 0.0837, 0.25, 0.0969], ["Ba", "2e", 0.2321, 0.25, 0.7718], ["Cr", "2e", 0.672, 0.25, 0.6456], ["Se", "2e", 0.1173, 0.25, 0.3773], ["Se", "2e", 0.5412, 0.25, 0.3702], ["Se", "2e", 0.7127, 0.25, 0.9387]], "relaxed_in": "r²SCAN", "starting_structure": "a calculated one from the Open Quantum Materials Database"}, "values": {"conductivity_W_per_m_K": null}, "ground_state": {"method": "r²SCAN", "program": "dft", "energy_above_hull_meV_per_atom": 52, "magnetic_order": "antiferromagnetic", "kind_of_order_is_decided_in_this_method": false}, "notes_on_the_results": {"notes": ["The conductivity isn't settled, since at 600 K the calculated widths of its phonons are on average 11.1% of their frequencies, and we trust this perturbation theory only up to 8%. Without four-phonon scattering, whose calculated rates are unsure once they are so high, the mean width would be 7.3%. The fitted force constants give no imaginary phonon.", "The solution itself came to 0.59 W/(m K), as a mean over directions. That and the figures below may be far off, and count as no values. In our tests, crystals that were too anharmonic mostly came out at 0.4 to 0.9 times their measured conductivities, but CuI at 4 times. The force constants were fitted to the forces in 58 randomly displaced supercells, without the long-range forces of Born charges, which couldn't be calculated.", "By direction, the solution came to 0.49 W/(m K) along a, 0.79 along b and 0.48 along c.", "The heat capacity is 1.69 MJ/(m³ K). In displacements as large as classical thermal motion's, the cubic forces are 29% of the harmonic ones. The strongest bonds set that figure, which says little of a loosely held atom. Over all the modes, most of which carry little heat, the phonons' widths are on average 11.1% of their frequencies, and would be 7.3% without four-phonon scattering. Four-phonon collisions make 22% of the scattering of those that carry the heat.", "Half of the heat is carried by phonons below 27 cm⁻¹, and nine tenths below 109, in a spectrum that reaches 252. Half is carried by free paths of over 15 nm, in modes that hold 0.33% of the heat capacity. Half is carried by phonons that are faster than 2.0 km/s, and half by those that live longer than 6.6 ps. These medians follow whichever modes still carry the heat, so more scattering can raise them.", "By frequency, in steps of 20 cm⁻¹ from zero, the shares of the heat are 29, 43, 5, 5, 5, 4, 1, 2 and 1%, with 4% above 180. By branch, counted from the lowest at each wavevector, the first 6 carry 25, 25, 24, 1, 1 and 2%, and the other 30 together 22%.", "These are the 8 modes with the largest shares of the heat on this mesh of 735 wavevectors, each with its number of equivalent wavevectors, its frequency, speed and lifetime, and their joint share: branch 3 at q = (1/7, 0, −1/7), ×2, 24 cm⁻¹, 3.4 km/s, 22 ps, 4.5%; branch 3 at q = (0, 1/15, 0), ×2, 22 cm⁻¹, 3.8 km/s, 16 ps, 3.8%; branch 3 at q = (0, 1/15, 1/7), ×4, 29 cm⁻¹, 3.5 km/s, 9.8 ps, 3.4%; branch 1 at q = (0, 0, 1/7), ×2, 9 cm⁻¹, 2.2 km/s, 40 ps, 2.9%; branch 2 at q = (0, 0, 1/7), ×2, 12 cm⁻¹, 2.1 km/s, 40 ps, 2.8%; branch 1 at q = (1/7, 0, 0), ×2, 13 cm⁻¹, 2.1 km/s, 34 ps, 2.7%; branch 2 at q = (1/7, 1/15, 0), ×4, 18 cm⁻¹, 2.2 km/s, 19 ps, 2.7%; branch 3 at q = (0, 0, 1/7), ×2, 19 cm⁻¹, 3.6 km/s, 12 ps, 2.5%. The modes nearest Γ also stand for the longer waves that the mesh misses, so their shares, and those of the lowest frequencies, depend on the mesh. The four-phonon rates are sampled at random, so the lifetime and share of a mode that is scattered mostly that way can be far off.", "It would be 23% higher without four-phonon scattering, the same with one isotope of each element, and the same by relaxation times. Tunnelling between modes gives 30% of it, or 0.18 W/(m K), which is left out of the shares of the heat above. Our own correction for the longest sound waves, which phono3py's mesh samples poorly, gives 12% of the conductivity. In grains of 100 nm, whose walls scatter every phonon, it is 0.50 W/(m K), or 85% as much. That includes 0.18 W/(m K) of tunnelling, which was calculated again with the walls' scattering added to the modes' widths. Of the heat in those grains, tunnelling aside, half is carried below 30 cm⁻¹ and nine tenths below 123, and the lowest three branches carry 68%. With tunnelling, the conductivity within such a grain is 0.40 W/(m K) along a, 0.71 along b and 0.39 along c. Tunnelling isn't calculated again for the mean values without four-phonon scattering and with one isotope of each element, but is held at 0.18 W/(m K).", "By the fitted force constants, the lowest optical mode at Γ is 44 cm⁻¹, with 43% of its kinetic energy on Ag, 27% on Se (15% on Se3) and 27% on Ba; and the lowest mode of the waves that double the cell, at q = (1/2, 0, 1/2), is 25 cm⁻¹, with 49% of its kinetic energy on Se (19% on Se3 and 19% on Se2), 30% on Ag and 12% on Cr. Under 40 cm⁻¹ the fit can be off by tens of cm⁻¹, and can hide a weak instability. A mode can be low because its atoms are heavy, so these shares needn't show which atom is held most loosely.", "At 600 K its phonons are strongly damped. Heat then also shifts their frequencies, which is left out, and can change the value by a third or more.", "A separate calculation of its harmonic spectrum, by frozen waves, found no imaginary mode at its own wavevectors.", "The remaining notes are on the crystal's structure and ground state.", "The magnetic order is undecided, since the lowest states are too close to rank with confidence.", "The gap depends on the order: in r²SCAN and on the same k-points, another state, with a net moment of 3.0 μB per formula unit, has a gap that is 0.11 eV narrower.", "Without a U, the gap in r²SCAN of a compound with moments on an open d shell can be several times too narrow."]}, "run_times": {"this_property": ["Drawing of randomly displaced supercells: 2 s on 4 vCPUs (AMD EPYC).", "r²SCAN single point, 62 runs (spin-polarised): from 32 s (72 atoms, 4 k-points) to 4.4 min (120 atoms, 12 k-points) on 16 vCPUs (AMD EPYC), summing to 72 min.", "PBEsol+U single point, 12 runs (24 atoms, spin-polarised): from 13 s (15 k-points, light settings) to 41 s (18 k-points) on 4 vCPUs (AMD EPYC), summing to 5.5 min.", "PBEsol+U single point, 2 runs (24 atoms, spin-polarised): 20 s (72 k-points) and 30 s (96 k-points) on 16 vCPUs (AMD EPYC).", "PBEsol+U search for the lowest filling of the orbitals, 2 runs (24 atoms, 6 k-points, spin-polarised, light settings): 20 to 28 s each on 4 vCPUs (AMD EPYC).", "PBEsol+U relaxation (24 atoms, 30 k-points, spin-polarised, 5 steps): 26 s on 16 vCPUs (AMD EPYC).", "PBEsol+U single point with band energies, 2 runs (24 atoms, 72 k-points, spin-polarised): 21 s (bands at 22 k-points) and 76 s (bands at 100 k-points) on 16 vCPUs (AMD EPYC).", "phono3py and FourPhonon, phonon Boltzmann transport with three-phonon scattering and randomly sampled four-phonon processes, after a fit of force constants to given forces (12 atoms, 735 three-phonon q-points): 3.9 min on 16 vCPUs (AMD EPYC).", "Together these used 21 vCPU-hours."]}}